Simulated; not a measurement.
{"formula": "Ba3SrTe4", "space_group": "Cmmm", "property": "lattice thermal conductivity", "of": {"temperature_K": 300}, "method": {"name": "the phonons' Boltzmann equation with three-phonon, four-phonon and isotope scattering, and wave-like tunnelling between branches, on forces from r²SCAN+rVV10", "program": "The DFT code, phono3py 4.13 and FourPhonon 1.3, with our own scripts for the force constants", "known_error": "In our test of r²SCAN near 300 K on 44 crystals that are bonded in three dimensions, it lay typically 13% above single crystals' measured values and 50% above polycrystals', and one in ten was off by a factor of 2."}, "notes": ["Ba and Sr are ordered here on sites with like surroundings, over which a real sample may mix them at random. The conductivity is the ordered model's. Scattering by disorder is left out, so the disordered alloy's may be several times lower, above all where it mixes unlike masses.", "The conductivity is a mean over directions, for the perfect lattice as it is at 0 K, whether or not that survives to this temperature.", "The force constants were fitted to the forces in 140 randomly displaced supercells, with Born charges found by perturbation theory with r²SCAN.", "The strongest bonds set the cubic forces' share, which says little of a loosely held atom.", "The carriers' medians are weighted by the heat that each mode carries, and that of the free path needn't be the product of the other two. These medians follow whichever modes still carry the heat, so more scattering can raise them.", "Branches are counted from the lowest at each wavevector.", "The phonons' mesh has 1,530 wavevectors, and a listed mode's share of the heat is that of all its equivalent wavevectors together. The modes nearest Γ also stand for the longer waves that the mesh misses, so their shares, and those of the lowest frequencies, depend on the mesh. The four-phonon rates are sampled at random, so the lifetime and share of a mode that is scattered mostly that way can be far off.", "Tunnelling between branches is in the conductivity, and is left out of the shares of the heat and of the medians.", "An element's sites are numbered in the order in which the structure lists them.", "Wavevectors q are in the reciprocal axes of the conventional cell. After ≡ comes the shortest equivalent one.", "The values leave out spin–orbit coupling.", "The remaining notes are on the crystal's structure and ground state.", "The gap in r²SCAN+rVV10 is typically 20 to 30% too narrow, by our tests.", "With spin–orbit coupling a gap in r²SCAN+rVV10 is usually too narrow, so it needn't be nearer the real one than the gap without."], "values": {"conductivity_W_per_m_K": 6.1, "conductivity_by_axis_W_per_m_K": {"a": 6.2, "b": 5.5, "c": 6.6}, "isotopically_pure_conductivity_W_per_m_K": 6.2, "conductivity_in_100_nm_grains_W_per_m_K": 4.1, "conductivity_by_axis_within_one_100_nm_grain_W_per_m_K": {"a": 4.2, "b": 3.7, "c": 4.4}, "frequency_below_which_heat_is_carried_in_100_nm_grains_cm-1": {"50%": 53, "90%": 85}, "percent_of_heat_by_the_lowest_three_branches_in_100_nm_grains": 45, "lattice_thermal_diffusivity_mm2_per_s": 6.2, "isochoric_heat_capacity_MJ_per_m3_K": 0.98, "heat_carriers": {"median_free_path_nm": 32, "median_speed_km_per_s": 1.6, "median_lifetime_ps": 17, "percent_of_heat_capacity_that_carries_half_the_heat": 6.8}, "frequency_below_which_heat_is_carried_cm-1": {"50%": 46, "90%": 81}, "percent_of_heat_by_frequency_cm-1": {"0 to 10": 7, "10 to 20": 9, "20 to 30": 11, "30 to 40": 12, "40 to 50": 17, "50 to 60": 14, "60 to 70": 9, "70 to 80": 10, "80 to 90": 6, "over 90": 5}, "percent_of_heat_by_branch": {"1": 26, "2": 17, "3": 14, "4": 7, "5": 6, "6": 4, "7 to 24": 27}, "modes_that_carry_the_most_heat": [{"branch": 1, "at": "q = (1/9, 1/5, 1/17)", "equivalent_wavevectors": 8, "frequency_cm-1": 11, "speed_km_per_s": 1.6, "lifetime_ps": 400, "percent_of_heat": 1.6}, {"branch": 1, "at": "q = (1/9, 0, 0)", "equivalent_wavevectors": 2, "frequency_cm-1": 6, "speed_km_per_s": 1.6, "lifetime_ps": 1200, "percent_of_heat": 1.3}, {"branch": 2, "at": "q = (0, 1/5, 0)", "equivalent_wavevectors": 2, "frequency_cm-1": 8, "speed_km_per_s": 1.5, "lifetime_ps": 840, "percent_of_heat": 1.2}, {"branch": 1, "at": "q = (0, 0, 1/17)", "equivalent_wavevectors": 2, "frequency_cm-1": 6, "speed_km_per_s": 1.6, "lifetime_ps": 1000, "percent_of_heat": 1.2}, {"branch": 1, "at": "q = (1/9, 0, 1/17)", "equivalent_wavevectors": 4, "frequency_cm-1": 8, "speed_km_per_s": 1.5, "lifetime_ps": 600, "percent_of_heat": 1.2}, {"branch": 1, "at": "q = (0, 1/5, 0)", "equivalent_wavevectors": 2, "frequency_cm-1": 7, "speed_km_per_s": 1.5, "lifetime_ps": 820, "percent_of_heat": 1.2}, {"branch": 2, "at": "q = (1/9, 0, 1/17)", "equivalent_wavevectors": 4, "frequency_cm-1": 9, "speed_km_per_s": 1.5, "lifetime_ps": 580, "percent_of_heat": 1.1}, {"branch": 1, "at": "q = (1/9, 2/5, 1/17)", "equivalent_wavevectors": 8, "frequency_cm-1": 17, "speed_km_per_s": 1.5, "lifetime_ps": 210, "percent_of_heat": 0.6}], "heat_capacity_weighted_anharmonic_linewidth_percent_of_frequency": 0.94, "cubic_forces_at_classical_thermal_displacements_percent_of_harmonic": 20, "four_phonon_percent_of_heat_carrying_phonons_scattering": 15, "tunnelling_percent_of_conductivity": 3}, "structure": {"cell": {"a": 9.805, "b": 13.864, "c": 4.901}, "sites": [["Ba", "2a", 0, 0, 0], ["Ba", "4f", 0.25, 0.25, 0.5], ["Sr", "2b", 0.5, 0, 0], ["Te", "4h", 0.2585, 0, 0.5], ["Te", "4i", 0, 0.2543, 0]], "relaxed_in": "r²SCAN+rVV10", "starting_structure": "a calculated one from the Alexandria database"}, "ground_state": {"method": "r²SCAN+rVV10", "program": "dft", "energy_above_hull_meV_per_atom": 9, "magnetic_order": "none"}, "notes_on_the_results": {"notes": ["The conductivity would be 26% higher without four-phonon scattering, and 3% lower in the relaxation-time approximation.", "Our own correction for the longest sound waves, which phono3py's mesh samples poorly, gives 5% of the conductivity.", "The grains' walls are taken to scatter every phonon. The conductivity in grains includes 0.17 W/(m K) of tunnelling, which was calculated again with the walls' scattering added to the modes' widths. The values by axis within one grain include tunnelling.", "By the fitted force constants, the lowest optical mode at Γ is 43 cm⁻¹, moving the atoms mostly along c, with 53% of its kinetic energy on Te (31% on Te1 and 22% on Te2) and 40% on Ba (25% on Ba2 and 15% on Ba1); and the lowest mode of the waves that double the cell, at the zone-boundary point q = (1, 0, 0) ≡ (0, 1, 0), is 31 cm⁻¹, moving the atoms mostly along a, with 53% of its kinetic energy on Ba (53% on Ba2) and 47% on Te (47% on Te2). Under 40 cm⁻¹ the fit can be off by tens of cm⁻¹, and can hide a weak instability. A mode can be low because its atoms are heavy, so these shares needn't show which atom is held most loosely.", "A separate calculation of its harmonic spectrum, by frozen waves, found no imaginary mode at its own wavevectors."]}, "run_times": {"this_property": ["Drawing of randomly displaced supercells: 1 s on 4 vCPUs (AMD EPYC).", "r²SCAN+rVV10 single point, 110 runs: from 6 s (24 atoms, 2×2×2 k-mesh) to 25 s (40 atoms, 2×2×2 k-mesh) on 16 vCPUs (AMD EPYC), summing to 22 min.", "r²SCAN+rVV10 single point, 34 runs (32 atoms, 4 k-points): 25 to 31 s each on 4 vCPUs (AMD EPYC), summing to 16 min.", "r²SCAN DFPT permittivity and Born charges with their ground state (8 atoms, 54 k-points, further k-points of its own for the field's response): 26 s on 16 vCPUs (AMD EPYC).", "phono3py and FourPhonon, phonon Boltzmann transport with three-phonon scattering and randomly sampled four-phonon processes, after a fit of force constants to given forces (8 atoms, 1,530 three-phonon q-points): 3.7 min on 16 vCPUs (AMD EPYC).", "Together these used 8.0 vCPU-hours."]}}